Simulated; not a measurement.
{"series": "Ions by the loss of Cl from WHₙCl4, in the gas", "what_changes": "the number of H ligands, n", "about": "These values are gathered from the members' own records, and the series may have further members that aren't given here. A pair of members is compared in the methods that have both. The methods disagree on it if two put it in opposite orders, each by more than any stated margin, and it's otherwise too close to tell if one is within that margin. Signs are counted likewise. A percentage is null where the mean size is within the margin. Agreement between methods doesn't show that they're right.", "quantities": [{"quantity": "the threshold at 0 K of dissociative attachment, with the electron on what is lost, in eV", "methods_and_checks": ["A threshold is the least energy that an electron has to bring for the parts at rest, with no barrier or resonance calculated, and a negative one means that the step gives out energy. Single points in PySCF, in a triple-zeta basis with diffuse functions (quadruple zeta for CCSD(T)), on ωB97X-D3(BJ) structures, with a shared spin–orbit shift and, unless the value is vertical, zero-point energy. A member may never have been made. Each ion has the lowest form that any start reached. Other isomers weren't searched for, and may lie lower. Thresholds of attachment aren't checked against measurements."], "members": [{"member": "e⁻ + WCl4 → WCl3 + Cl⁻", "ωB97M-V": 0.21, "PBE0-D3(BJ)": 0.32, "r²SCAN-D4": 0.45, "B2GP-PLYP-D3(BJ)": 0.4, "CCSD(T)": 0.21}, {"member": "e⁻ + WHCl4 → WHCl3 + Cl⁻", "ωB97M-V": -0.78, "PBE0-D3(BJ)": -0.57, "r²SCAN-D4": -0.49, "B2GP-PLYP-D3(BJ)": -0.52, "CCSD(T)": -0.67}, {"member": "e⁻ + WH2Cl4 → WH2Cl3 + Cl⁻", "note": "WH2Cl3 keeps 1 imaginary mode, of up to 92i cm⁻¹, which pushing the atoms that way didn't remove.", "ωB97M-V": -1.03, "PBE0-D3(BJ)": -0.79, "r²SCAN-D4": -0.66, "B2GP-PLYP-D3(BJ)": -0.7, "CCSD(T)": -0.86}], "agreement": {"margin": 0.05, "all methods": {"on_each_member's_sign": {"agree": 3, "disagree": 0}, "on_each_pair's_order": {"agree": 3, "disagree": 0}}, "PBE0-D3(BJ) against ωB97M-V": {"on_each_member's_sign": {"agree": 3, "disagree": 0}, "on_each_pair's_order": {"agree": 3, "disagree": 0}, "mean_difference": 0.187, "mean_absolute_difference_as_percent_of_the_mean_size": 27.7, "mean_absolute_difference_in_changes_between_members_as_percent_of_their_mean_size": 10.5}, "r²SCAN-D4 against ωB97M-V": {"on_each_member's_sign": {"agree": 3, "disagree": 0}, "on_each_pair's_order": {"agree": 3, "disagree": 0}, "mean_difference": 0.3, "mean_absolute_difference_as_percent_of_the_mean_size": 44.6, "mean_absolute_difference_in_changes_between_members_as_percent_of_their_mean_size": 10.5}, "B2GP-PLYP-D3(BJ) against ωB97M-V": {"on_each_member's_sign": {"agree": 3, "disagree": 0}, "on_each_pair's_order": {"agree": 3, "disagree": 0}, "mean_difference": 0.26, "mean_absolute_difference_as_percent_of_the_mean_size": 38.6, "mean_absolute_difference_in_changes_between_members_as_percent_of_their_mean_size": 11.3}, "CCSD(T) against ωB97M-V": {"on_each_member's_sign": {"agree": 3, "disagree": 0}, "on_each_pair's_order": {"agree": 3, "disagree": 0}, "mean_difference": 0.0933, "mean_absolute_difference_as_percent_of_the_mean_size": 13.9, "mean_absolute_difference_in_changes_between_members_as_percent_of_their_mean_size": 13.7}}}, {"quantity": "the threshold at 0 K of dissociative ionisation, in eV", "methods_and_checks": ["A threshold is the least energy that an electron has to bring for the parts at rest, with no barrier or resonance calculated, and a negative one means that the step gives out energy. Single points in PySCF, in a triple-zeta basis with diffuse functions (quadruple zeta for CCSD(T)), on ωB97X-D3(BJ) structures, with a shared spin–orbit shift and, unless the value is vertical, zero-point energy. A member may never have been made. Each ion has the lowest form that any start reached. Other isomers weren't searched for, and may lie lower. The check that follows covers only the members that are marked as within it. On 16 measured thresholds of dissociative ionisation (of halomethanes, three hydrides and three carbonyls), ωB97M-V is off by a mean of 0.25 eV (2.1%), which passes the limit of 3% that was set beforehand, as do its trends."], "members": [{"member": "e⁻ + WCl4 → WCl3⁺ + Cl + 2 e⁻", "note": "The singlet of WCl3⁺ lies too close to its triplet to be sure of its spin.", "ωB97M-V": 12.11, "PBE0-D3(BJ)": 12.07, "r²SCAN-D4": 12.09, "B2GP-PLYP-D3(BJ)": 12.05, "CCSD(T)": 11.99}, {"member": "e⁻ + WHCl4 → WHCl3⁺ + Cl + 2 e⁻", "ωB97M-V": 11.13, "PBE0-D3(BJ)": 11.16, "r²SCAN-D4": 11.17, "B2GP-PLYP-D3(BJ)": 11.1, "CCSD(T)": 11.08}, {"member": "e⁻ + WH2Cl4 → WH2Cl3⁺ + Cl + 2 e⁻", "ωB97M-V": 10.88, "PBE0-D3(BJ)": 10.93, "r²SCAN-D4": 10.98, "B2GP-PLYP-D3(BJ)": 10.91, "CCSD(T)": 10.89}], "agreement": {"margin": 0.05, "all methods": {"on_each_member's_sign": {"agree": 3, "disagree": 0}, "on_each_pair's_order": {"agree": 3, "disagree": 0}}, "PBE0-D3(BJ) against ωB97M-V": {"on_each_member's_sign": {"agree": 3, "disagree": 0}, "on_each_pair's_order": {"agree": 3, "disagree": 0}, "mean_difference": 0.0133, "mean_absolute_difference_as_percent_of_the_mean_size": 0.4, "mean_absolute_difference_in_changes_between_members_as_percent_of_their_mean_size": 7.3}, "r²SCAN-D4 against ωB97M-V": {"on_each_member's_sign": {"agree": 3, "disagree": 0}, "on_each_pair's_order": {"agree": 3, "disagree": 0}, "mean_difference": 0.04, "mean_absolute_difference_as_percent_of_the_mean_size": 0.5, "mean_absolute_difference_in_changes_between_members_as_percent_of_their_mean_size": 9.8}, "B2GP-PLYP-D3(BJ) against ωB97M-V": {"on_each_member's_sign": {"agree": 3, "disagree": 0}, "on_each_pair's_order": {"agree": 3, "disagree": 0}, "mean_difference": -0.02, "mean_absolute_difference_as_percent_of_the_mean_size": 0.4, "mean_absolute_difference_in_changes_between_members_as_percent_of_their_mean_size": 7.3}, "CCSD(T) against ωB97M-V": {"on_each_member's_sign": {"agree": 3, "disagree": 0}, "on_each_pair's_order": {"agree": 3, "disagree": 0}, "mean_difference": -0.0533, "mean_absolute_difference_as_percent_of_the_mean_size": 0.5, "mean_absolute_difference_in_changes_between_members_as_percent_of_their_mean_size": 10.6}}}, {"quantity": "the threshold at 0 K of dissociative attachment, with the electron on what remains, in eV", "methods_and_checks": ["A threshold is the least energy that an electron has to bring for the parts at rest, with no barrier or resonance calculated, and a negative one means that the step gives out energy. Single points in PySCF, in a triple-zeta basis with diffuse functions (quadruple zeta for CCSD(T)), on ωB97X-D3(BJ) structures, with a shared spin–orbit shift and, unless the value is vertical, zero-point energy. A member may never have been made. Each ion has the lowest form that any start reached. Other isomers weren't searched for, and may lie lower. Thresholds of attachment aren't checked against measurements."], "members": [{"member": "e⁻ + WCl4 → WCl3⁻ + Cl", "ωB97M-V": 1.96, "PBE0-D3(BJ)": 2.06, "r²SCAN-D4": 2.29, "B2GP-PLYP-D3(BJ)": 2.17, "CCSD(T)": 1.88}, {"member": "e⁻ + WHCl4 → WHCl3⁻ + Cl", "ωB97M-V": 0.87, "PBE0-D3(BJ)": 1.13, "r²SCAN-D4": 1.36, "B2GP-PLYP-D3(BJ)": 1.21, "CCSD(T)": 0.95}, {"member": "e⁻ + WH2Cl4 → WH2Cl3⁻ + Cl", "ωB97M-V": 0.17, "PBE0-D3(BJ)": 0.52, "r²SCAN-D4": 0.76, "B2GP-PLYP-D3(BJ)": 0.62, "CCSD(T)": 0.37}], "agreement": {"margin": 0.05, "all methods": {"on_each_member's_sign": {"agree": 3, "disagree": 0}, "on_each_pair's_order": {"agree": 3, "disagree": 0}}, "PBE0-D3(BJ) against ωB97M-V": {"on_each_member's_sign": {"agree": 3, "disagree": 0}, "on_each_pair's_order": {"agree": 3, "disagree": 0}, "mean_difference": 0.237, "mean_absolute_difference_as_percent_of_the_mean_size": 23.7, "mean_absolute_difference_in_changes_between_members_as_percent_of_their_mean_size": 14.0}, "r²SCAN-D4 against ωB97M-V": {"on_each_member's_sign": {"agree": 3, "disagree": 0}, "on_each_pair's_order": {"agree": 3, "disagree": 0}, "mean_difference": 0.47, "mean_absolute_difference_as_percent_of_the_mean_size": 47.0, "mean_absolute_difference_in_changes_between_members_as_percent_of_their_mean_size": 14.5}, "B2GP-PLYP-D3(BJ) against ωB97M-V": {"on_each_member's_sign": {"agree": 3, "disagree": 0}, "on_each_pair's_order": {"agree": 3, "disagree": 0}, "mean_difference": 0.333, "mean_absolute_difference_as_percent_of_the_mean_size": 33.3, "mean_absolute_difference_in_changes_between_members_as_percent_of_their_mean_size": 13.4}, "CCSD(T) against ωB97M-V": {"on_each_member's_sign": {"agree": 3, "disagree": 0}, "on_each_pair's_order": {"agree": 3, "disagree": 0}, "mean_difference": 0.0667, "mean_absolute_difference_as_percent_of_the_mean_size": 12.0, "mean_absolute_difference_in_changes_between_members_as_percent_of_their_mean_size": 15.6}}}]}